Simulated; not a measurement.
{"material": "amorphous Ti₀.₉Ba₀.₁O₁.₉ on GaN", "family": "amorphous insulators on GaN and silicon carbide", "design": {"channel": "GaN", "host": "Ti", "guest": "Ba", "share": 0.1, "nitrogen": 0}, "what": "one periodic stack of amorphous Ti₀.₉Ba₀.₁O₁.₉ and GaN(0001), with two interfaces", "formula": "Ba4Ga120Ti34H18N120O81", "method": "Quenched from the melt with the learned potential PET-MAD, and partly relaxed in r²SCAN with the channel's inner planes held. The barriers use this stack's line-up, HSE06 edges for the channel, and dielectric-dependent PBE0 edges for the vibrating glass. The channel is two mirrored halves, whose backs are capped with hydrogen and face each other across a gap.", "check_against_measurements": {"summary": "Barriers for holes were compared with 18 photoemission values from three groups, mostly of simple oxides on GaN. A change of insulator within one group's values was 0.63 eV off, against 1.03 eV for predicting no change, but among the metal oxides alone it was hardly better than predicting no change. Barriers for electrons failed the same check (1.6 eV off, no better than no change), and oxynitrides, the interface's own dipole and the other properties are unchecked.", "properties": {"barrier for holes": {"bar": "missed, with an error in a change of 0.63 eV, where 0.5 was allowed and predicting no change gives 1.03", "least_change_taken_as_resolved": "0.65 eV"}}, "failed": {"barrier for electrons": "an error in a change of 1.63 eV, against a bar of 0.50 and 1.60 for predicting no change"}}, "known_limit": "Against 12 measured cases on GaN and SiC, ten of this method's conduction edges were within about 0.8 eV, as often high as low. MgO's was about 3 eV too low, and that of an oxide of Al and Ti 1.5 eV too high. So a change in the barrier for electrons between insulators was no better than predicting none.", "caveats": ["By our own rule, a cell is partly crystallised if its cations' strongest Bragg peak is over half a perfect crystal's. Glassy ones have 0.15 to 0.4 of it, and some lie between.", "The hybrid's gaps of these glasses can miss those of real films by about 2 eV either way. Silica's is 9.9 eV against a measured 8.9 (Afanas'ev and Stesmans, 2000), and MgO's barriers on GaN are 2.3 eV for holes and 0.1 for electrons, against a measured 1.2 and 2.8 (Supardan and colleagues, 2019)."], "against_photoemission": "This very pair wasn't compared. In the check's TiO₂ on GaN, the insulator's conduction edge over the channel's valence edge is 0.53 eV above one group's measured value, and the barrier for holes is 0.34 eV above one group's measured value. This design may miss by another amount.", "quench_ps": 13.8, "partly_crystallised": false, "strongest_bragg_peak_of_the_cations": 0.201, "barriers_ev": {"electrons": 1.195, "holes": 0.492}, "r2scan_gap_at_one_k_point_ev": 2.077, "largest_force_left_ev_angstrom": 0.077, "structure_from_learned_potential": {"lattice_angstrom": [[9.567, 5.524, 0.0], [-9.567, 5.524, 0.0], [0.0, 0.0, 46.63]], "sites_fractional": [["Ga", 0.9961, 0.496, 0.6002], ["Ga", 0.1682, 0.8313, 0.6003], ["Ga", 0.0018, 0.9999, 0.6033], ["Ga", 0.1652, 0.335, 0.6008], ["Ga", 0.3291, 0.6651, 0.5994], ["Ga", 0.3356, 0.1667, 0.6018], ["Ga", 0.4981, 0.5109, 0.6035], ["Ga", 0.6747, 0.835, 0.6021], ["Ga", 0.5028, 0.9982, 0.6018], ["Ga", 0.6661, 0.3304, 0.6022], ["Ga", 0.8342, 0.6635, 0.6023], ["Ga", 0.8391, 0.1643, 0.6028], ["N", 0.1606, 0.6637, 0.5863], ["N", 0.3373, 0.0006, 0.5876], ["N", 0.1672, 0.1672, 0.589], ["N", 0.3312, 0.4993, 0.5869], ["N", 0.5036, 0.8305, 0.5883], ["N", 0.4994, 0.3396, 0.5901], ["N", 0.6693, 0.6664, 0.5885], ["N", 0.838, 0.9995, 0.5878], ["N", 0.6705, 0.1633, 0.5887], ["N", 0.8293, 0.4967, 0.5875], ["N", 0.0004, 0.833, 0.5887], ["N", 0.999, 0.3308, 0.5867], ["Ga", 0.1654, 0.666, 0.5451], ["Ga", 0.3343, 0.0002, 0.5459], ["Ga", 0.1663, 0.1665, 0.5465], ["Ga", 0.3333, 0.4995, 0.5456], ["Ga", 0.5012, 0.8332, 0.5462], ["Ga", 0.5, 0.3349, 0.5471], ["Ga", 0.6669, 0.6664, 0.5465], ["Ga", 0.8342, 0.0003, 0.5462], ["Ga", 0.6677, 0.1662, 0.5465], ["Ga", 0.8325, 0.4996, 0.546], ["Ga", 0.9996, 0.8334, 0.5465], ["Ga", 0.9996, 0.3326, 0.5456], ["N", 0.0, 0.5, 0.5323], ["N", 0.1667, 0.8333, 0.5323], ["N", 0.0, 0.0, 0.5323], ["N", 0.1667, 0.3333, 0.5323], ["N", 0.3333, 0.6667, 0.5323], ["N", 0.3333, 0.1667, 0.5323], ["N", 0.5, 0.5, 0.5323], ["N", 0.6667, 0.8333, 0.5323], ["N", 0.5, 0.0, 0.5323], ["N", 0.6667, 0.3333, 0.5323], ["N", 0.8333, 0.6667, 0.5323], ["N", 0.8333, 0.1667, 0.5323], ["Ga", 0.0, 0.5, 0.4903], ["Ga", 0.1667, 0.8333, 0.4903], ["Ga", 0.0, 0.0, 0.4903], ["Ga", 0.1667, 0.3333, 0.4903], ["Ga", 0.3333, 0.6667, 0.4903], ["Ga", 0.3333, 0.1667, 0.4903], ["Ga", 0.5, 0.5, 0.4903], ["Ga", 0.6667, 0.8333, 0.4903], ["Ga", 0.5, 0.0, 0.4903], ["Ga", 0.6667, 0.3333, 0.4903], ["Ga", 0.8333, 0.6667, 0.4903], ["Ga", 0.8333, 0.1667, 0.4903], ["N", 0.1667, 0.6667, 0.4766], ["N", 0.3333, 1.0, 0.4766], ["N", 0.1667, 0.1667, 0.4766], ["N", 0.3333, 0.5, 0.4766], ["N", 0.5, 0.8333, 0.4766], ["N", 0.5, 0.3333, 0.4766], ["N", 0.6667, 0.6667, 0.4766], ["N", 0.8333, 1.0, 0.4766], ["N", 0.6667, 0.1667, 0.4766], ["N", 0.8333, 0.5, 0.4766], ["N", 0.0, 0.8333, 0.4766], ["N", 1.0, 0.3333, 0.4766], ["Ga", 0.1667, 0.6667, 0.4346], ["Ga", 0.3333, 1.0, 0.4346], ["Ga", 0.1667, 0.1667, 0.4346], ["Ga", 0.3333, 0.5, 0.4346], ["Ga", 0.5, 0.8333, 0.4346], ["Ga", 0.5, 0.3333, 0.4346], ["Ga", 0.6667, 0.6667, 0.4346], ["Ga", 0.8333, 1.0, 0.4346], ["Ga", 0.6667, 0.1667, 0.4346], ["Ga", 0.8333, 0.5, 0.4346], ["Ga", 0.0, 0.8333, 0.4346], ["Ga", 1.0, 0.3333, 0.4346], ["N", 0.0, 0.5, 0.4209], ["N", 0.1667, 0.8333, 0.4209], ["N", 0.0, 0.0, 0.4209], ["N", 0.1667, 0.3333, 0.4209], ["N", 0.3333, 0.6667, 0.4209], ["N", 0.3333, 0.1667, 0.4209], ["N", 0.5, 0.5, 0.4209], ["N", 0.6667, 0.8333, 0.4209], ["N", 0.5, 0.0, 0.4209], ["N", 0.6667, 0.3333, 0.4209], ["N", 0.8333, 0.6667, 0.4209], ["N", 0.8333, 0.1667, 0.4209], ["Ga", 0.0, 0.5, 0.3789], ["Ga", 0.1667, 0.8333, 0.3789], ["Ga", 0.0, 0.0, 0.3789], ["Ga", 0.1667, 0.3333, 0.3789], ["Ga", 0.3333, 0.6667, 0.3789], ["Ga", 0.3333, 0.1667, 0.3789], ["Ga", 0.5, 0.5, 0.3789], ["Ga", 0.6667, 0.8333, 0.3789], ["Ga", 0.5, 0.0, 0.3789], ["Ga", 0.6667, 0.3333, 0.3789], ["Ga", 0.8333, 0.6667, 0.3789], ["Ga", 0.8333, 0.1667, 0.3789], ["N", 0.1667, 0.6667, 0.3652], ["N", 0.3333, 1.0, 0.3652], ["N", 0.1667, 0.1667, 0.3652], ["N", 0.3333, 0.5, 0.3652], ["N", 0.5, 0.8333, 0.3652], ["N", 0.5, 0.3333, 0.3652], ["N", 0.6667, 0.6667, 0.3652], ["N", 0.8333, 1.0, 0.3652], ["N", 0.6667, 0.1667, 0.3652], ["N", 0.8333, 0.5, 0.3652], ["N", 0.0, 0.8333, 0.3652], ["N", 1.0, 0.3333, 0.3652], ["H", 0.3333, 1.0, 0.3433], ["H", 0.1667, 0.1667, 0.3433], ["H", 0.3333, 0.5, 0.3433], ["H", 0.5, 0.8333, 0.3433], ["H", 0.6667, 0.6667, 0.3433], ["H", 0.6667, 0.1667, 0.3433], ["H", 0.8333, 0.5, 0.3433], ["H", 0.0, 0.8333, 0.3433], ["H", 1.0, 0.3333, 0.3433], ["Ga", 0.9936, 0.496, 0.9988], ["Ga", 0.1611, 0.8318, 0.0012], ["Ga", 0.9929, 0.9958, 0.9995], ["Ga", 0.1609, 0.3287, 0.9996], ["Ga", 0.3303, 0.6664, 0.0006], ["Ga", 0.3289, 0.1632, 0.9988], ["Ga", 0.4987, 0.4997, 0.0072], ["Ga", 0.6648, 0.8355, 0.0007], ["Ga", 0.4927, 0.9979, 0.0005], ["Ga", 0.6649, 0.3317, 0.0002], ["Ga", 0.8345, 0.6644, 0.0023], ["Ga", 0.8301, 0.168, 0.9974], ["N", 0.1619, 0.663, 0.0129], ["N", 0.3287, 0.9989, 0.0145], ["N", 0.1629, 0.164, 0.0126], ["N", 0.3302, 0.4987, 0.0136], ["N", 0.4948, 0.8311, 0.0144], ["N", 0.4967, 0.3312, 0.0133], ["N", 0.6657, 0.6676, 0.0139], ["N", 0.8297, 0.0026, 0.0133], ["N", 0.6612, 0.1627, 0.0132], ["N", 0.8309, 0.4956, 0.0147], ["N", 0.9977, 0.8345, 0.0155], ["N", 0.9969, 0.3318, 0.0136], ["Ga", 0.1653, 0.6659, 0.0554], ["Ga", 0.3329, 0.9998, 0.0558], ["Ga", 0.1661, 0.1659, 0.055], ["Ga", 0.3311, 0.4997, 0.0564], ["Ga", 0.4993, 0.8335, 0.0559], ["Ga", 0.4997, 0.3309, 0.0562], ["Ga", 0.6684, 0.6686, 0.0566], ["Ga", 0.8337, 0.0016, 0.0552], ["Ga", 0.6667, 0.1657, 0.0552], ["Ga", 0.8338, 0.4991, 0.056], ["Ga", 0.0005, 0.8345, 0.0564], ["Ga", 0.9989, 0.3329, 0.0552], ["N", 0.0, 0.5, 0.0694], ["N", 0.1667, 0.8333, 0.0694], ["N", 0.0, 0.0, 0.0694], ["N", 0.1667, 0.3333, 0.0694], ["N", 0.3333, 0.6667, 0.0694], ["N", 0.3333, 0.1667, 0.0694], ["N", 0.5, 0.5, 0.0694], ["N", 0.6667, 0.8333, 0.0694], ["N", 0.5, 0.0, 0.0694], ["N", 0.6667, 0.3333, 0.0694], ["N", 0.8333, 0.6667, 0.0694], ["N", 0.8333, 0.1667, 0.0694], ["Ga", 0.0, 0.5, 0.1114], ["Ga", 0.1667, 0.8333, 0.1114], ["Ga", 0.0, 0.0, 0.1114], ["Ga", 0.1667, 0.3333, 0.1114], ["Ga", 0.3333, 0.6667, 0.1114], ["Ga", 0.3333, 0.1667, 0.1114], ["Ga", 0.5, 0.5, 0.1114], ["Ga", 0.6667, 0.8333, 0.1114], ["Ga", 0.5, 0.0, 0.1114], ["Ga", 0.6667, 0.3333, 0.1114], ["Ga", 0.8333, 0.6667, 0.1114], ["Ga", 0.8333, 0.1667, 0.1114], ["N", 0.1667, 0.6667, 0.1251], ["N", 0.3333, 1.0, 0.1251], ["N", 0.1667, 0.1667, 0.1251], ["N", 0.3333, 0.5, 0.1251], ["N", 0.5, 0.8333, 0.1251], ["N", 0.5, 0.3333, 0.1251], ["N", 0.6667, 0.6667, 0.1251], ["N", 0.8333, 1.0, 0.1251], ["N", 0.6667, 0.1667, 0.1251], ["N", 0.8333, 0.5, 0.1251], ["N", 0.0, 0.8333, 0.1251], ["N", 1.0, 0.3333, 0.1251], ["Ga", 0.1667, 0.6667, 0.1671], ["Ga", 0.3333, 1.0, 0.1671], ["Ga", 0.1667, 0.1667, 0.1671], ["Ga", 0.3333, 0.5, 0.1671], ["Ga", 0.5, 0.8333, 0.1671], ["Ga", 0.5, 0.3333, 0.1671], ["Ga", 0.6667, 0.6667, 0.1671], ["Ga", 0.8333, 1.0, 0.1671], ["Ga", 0.6667, 0.1667, 0.1671], ["Ga", 0.8333, 0.5, 0.1671], ["Ga", 0.0, 0.8333, 0.1671], ["Ga", 1.0, 0.3333, 0.1671], ["N", 0.0, 0.5, 0.1808], ["N", 0.1667, 0.8333, 0.1808], ["N", 0.0, 0.0, 0.1808], ["N", 0.1667, 0.3333, 0.1808], ["N", 0.3333, 0.6667, 0.1808], ["N", 0.3333, 0.1667, 0.1808], ["N", 0.5, 0.5, 0.1808], ["N", 0.6667, 0.8333, 0.1808], ["N", 0.5, 0.0, 0.1808], ["N", 0.6667, 0.3333, 0.1808], ["N", 0.8333, 0.6667, 0.1808], ["N", 0.8333, 0.1667, 0.1808], ["Ga", 0.0, 0.5, 0.2228], ["Ga", 0.1667, 0.8333, 0.2228], ["Ga", 0.0, 0.0, 0.2228], ["Ga", 0.1667, 0.3333, 0.2228], ["Ga", 0.3333, 0.6667, 0.2228], ["Ga", 0.3333, 0.1667, 0.2228], ["Ga", 0.5, 0.5, 0.2228], ["Ga", 0.6667, 0.8333, 0.2228], ["Ga", 0.5, 0.0, 0.2228], ["Ga", 0.6667, 0.3333, 0.2228], ["Ga", 0.8333, 0.6667, 0.2228], ["Ga", 0.8333, 0.1667, 0.2228], ["N", 0.1667, 0.6667, 0.2365], ["N", 0.3333, 1.0, 0.2365], ["N", 0.1667, 0.1667, 0.2365], ["N", 0.3333, 0.5, 0.2365], ["N", 0.5, 0.8333, 0.2365], ["N", 0.5, 0.3333, 0.2365], ["N", 0.6667, 0.6667, 0.2365], ["N", 0.8333, 1.0, 0.2365], ["N", 0.6667, 0.1667, 0.2365], ["N", 0.8333, 0.5, 0.2365], ["N", 0.0, 0.8333, 0.2365], ["N", 1.0, 0.3333, 0.2365], ["H", 0.3333, 1.0, 0.2584], ["H", 0.1667, 0.1667, 0.2584], ["H", 0.3333, 0.5, 0.2584], ["H", 0.5, 0.8333, 0.2584], ["H", 0.6667, 0.6667, 0.2584], ["H", 0.6667, 0.1667, 0.2584], ["H", 0.8333, 0.5, 0.2584], ["H", 0.0, 0.8333, 0.2584], ["H", 1.0, 0.3333, 0.2584], ["O", 0.8381, 0.2842, 0.6866], ["O", 0.2517, 0.1977, 0.7828], ["O", 0.4234, 0.7231, 0.6799], ["Ti", 0.3462, 0.8274, 0.6604], ["O", 0.8714, 0.7468, 0.9109], ["O", 0.8592, 0.3721, 0.7969], ["Ti", 0.2882, 0.5242, 0.6631], ["Ti", 0.972, 0.8229, 0.9436], ["O", 0.0514, 0.9403, 0.7494], ["Ti", 0.9668, 0.7713, 0.7303], ["O", 0.6618, 0.649, 0.6872], ["O", 0.1698, 0.3479, 0.9604], ["Ti", 0.4906, 0.8308, 0.9448], ["Ti", 0.3674, 0.3674, 0.7601], ["O", 0.1309, 0.9692, 0.9189], ["O", 0.8371, 0.6436, 0.6414], ["O", 0.3547, 0.978, 0.9052], ["Ti", 0.8047, 0.3307, 0.9391], ["Ti", 0.8918, 0.9822, 0.6746], ["Ti", 0.1038, 0.568, 0.7218], ["O", 0.31, 0.1305, 0.6408], ["O", 0.9873, 0.3984, 0.7385], ["O", 0.4082, 0.1765, 0.8279], ["Ba", 0.7309, 0.3663, 0.7485], ["O", 0.8598, 0.5737, 0.8503], ["Ti", 0.941, 0.4735, 0.8263], ["O", 0.9983, 0.481, 0.9582], ["O", 0.6316, 0.8309, 0.9622], ["O", 0.0223, 0.992, 0.644], ["O", 0.7043, 0.2048, 0.9085], ["O", 0.8111, 0.653, 0.7476], ["Ti", 0.7182, 0.3346, 0.8782], ["O", 0.4859, 0.9562, 0.6409], ["Ti", 0.1973, 0.3837, 0.8197], ["O", 0.5015, 0.3189, 0.775], ["O", 0.6833, 0.3421, 0.9614], ["O", 0.7155, 0.9171, 0.6923], ["O", 0.5032, 0.8295, 0.744], ["O", 0.3787, 0.2657, 0.7251], ["O", 0.3752, 0.0405, 0.7501], ["O", 0.4803, 0.5864, 0.6394], ["O", 0.1127, 0.7272, 0.8942], ["O", 0.538, 0.9134, 0.8499], ["O", 0.7988, 0.0496, 0.8774], ["Ti", 0.4637, 0.0225, 0.8364], ["Ti", 0.6353, 0.0218, 0.884], ["Ti", 0.0705, 0.0403, 0.7815], ["O", 0.5545, 0.7322, 0.7923], ["O", 0.7132, 0.4456, 0.6903], ["O", 0.3295, 0.3993, 0.8469], ["Ti", 0.677, 0.281, 0.676], ["O", 0.306, 0.7398, 0.7911], ["Ba", 0.3056, 0.6791, 0.868], ["O", 0.7517, 0.6585, 0.806], ["O", 0.329, 0.6598, 0.9588], ["O", 0.1207, 0.4937, 0.8311], ["O", 0.1634, 0.4609, 0.9078], ["O", 0.9813, 0.1368, 0.768], ["O", 0.9605, 0.9655, 0.9608], ["O", 0.1849, 0.8381, 0.6402], ["Ti", 0.932, 0.6589, 0.887], ["Ti", 0.2304, 0.2579, 0.7038], ["O", 0.26, 0.6081, 0.7371], ["O", 0.948, 0.4425, 0.6378], ["Ti", 0.2905, 0.9955, 0.9396], ["O", 0.335, 0.4118, 0.6834], ["O", 0.3437, 0.1529, 0.96], ["O", 0.1862, 0.315, 0.7363], ["O", 0.6308, 0.2784, 0.6396], ["Ba", 0.7992, 0.0942, 0.8137], ["O", 0.0627, 0.2147, 0.8221], ["Ti", 0.1841, 0.9874, 0.6598], ["O", 0.8336, 0.2017, 0.9587], ["Ti", 0.3931, 0.2782, 0.8565], ["O", 0.5471, 0.1628, 0.7022], ["O", 0.9227, 0.85, 0.6926], ["O", 0.2969, 0.4644, 0.785], ["O", 0.7587, 0.8601, 0.754], ["O", 0.9751, 0.6475, 0.7013], ["O", 0.7746, 0.1205, 0.7391], ["Ti", 0.1955, 0.9359, 0.88], ["O", 0.2025, 0.0773, 0.6951], ["O", 0.9554, 0.9207, 0.8091], ["O", 0.5899, 0.1469, 0.8619], ["O", 0.2755, 0.66, 0.6372], ["O", 0.0017, 0.1518, 0.6974], ["Ti", 0.3956, 0.1347, 0.7866], ["O", 0.8627, 0.6703, 0.9646], ["Ti", 0.9707, 0.222, 0.7357], ["Ti", 0.5926, 0.7318, 0.6668], ["O", 0.2845, 0.9024, 0.8499], ["O", 0.2476, 0.1301, 0.8753], ["O", 0.4526, 0.9614, 0.9611], ["O", 0.0254, 0.6796, 0.8075], ["O", 0.0055, 0.8352, 0.8614], ["Ti", 0.4009, 0.6726, 0.7691], ["O", 0.7278, 0.8525, 0.6413], ["O", 0.297, 0.9209, 0.6881], ["O", 0.0971, 0.7181, 0.7477], ["O", 0.1638, 0.3723, 0.6401], ["O", 0.2119, 0.9581, 0.7944], ["Ti", 0.3686, 0.0837, 0.7143], ["O", 0.1518, 0.8422, 0.9617], ["O", 0.5653, 0.3638, 0.8735], ["O", 0.5113, 0.5534, 0.7537], ["O", 0.8874, 0.1577, 0.6412], ["O", 0.5305, 0.8572, 0.9078], ["O", 0.1314, 0.4937, 0.6853], ["Ba", 0.0377, 0.1492, 0.9051], ["Ti", 0.1644, 0.4925, 0.9435], ["Ti", 0.977, 0.3321, 0.66], ["O", 0.8485, 0.336, 0.8539], ["Ti", 0.6755, 0.6882, 0.7734], ["O", 0.8385, 0.4695, 0.9059], ["Ti", 0.1765, 0.7876, 0.7834], ["Ti", 0.8182, 0.6296, 0.6787], ["O", 0.5174, 0.0666, 0.7991], ["Ti", 0.9193, 0.7494, 0.8251], ["Ti", 0.6767, 0.93, 0.7317]]}, "structure_after_r2scan": {"lattice_angstrom": [[9.567, 5.524, 0.0], [-9.567, 5.524, 0.0], [0.0, 0.0, 46.63]], "sites_fractional": [["Ga", 0.9978, 0.4973, 0.6004], ["Ga", 0.1704, 0.8334, 0.6007], ["Ga", 0.0043, 0.0022, 0.6029], ["Ga", 0.1681, 0.3376, 0.6011], ["Ga", 0.3316, 0.6676, 0.5995], ["Ga", 0.337, 0.1681, 0.6015], ["Ga", 0.501, 0.5135, 0.6035], ["Ga", 0.6767, 0.837, 0.6021], ["Ga", 0.5046, 1.0, 0.6015], ["Ga", 0.6677, 0.3329, 0.6016], ["Ga", 0.8377, 0.6664, 0.6023], ["Ga", 0.8418, 0.1661, 0.6028], ["N", 0.1625, 0.6656, 0.5866], ["N", 0.339, 0.0019, 0.5875], ["N", 0.1693, 0.1698, 0.5888], ["N", 0.3339, 0.502, 0.5871], ["N", 0.5058, 0.8325, 0.5882], ["N", 0.5007, 0.3411, 0.5898], ["N", 0.6724, 0.6689, 0.5885], ["N", 0.84, 0.0014, 0.5877], ["N", 0.6726, 0.1656, 0.5887], ["N", 0.8321, 0.4994, 0.5875], ["N", 0.0034, 0.8354, 0.5886], ["N", 0.0015, 0.3329, 0.5868], ["Ga", 0.1654, 0.6663, 0.5454], ["Ga", 0.3343, 0.0003, 0.5459], ["Ga", 0.1665, 0.167, 0.5465], ["Ga", 0.3335, 0.4998, 0.5458], ["Ga", 0.5014, 0.8335, 0.5462], ["Ga", 0.5001, 0.3352, 0.547], ["Ga", 0.6674, 0.6668, 0.5466], ["Ga", 0.8345, 0.0005, 0.5462], ["Ga", 0.668, 0.1664, 0.5466], ["Ga", 0.8331, 0.5002, 0.546], ["Ga", 0.0001, 0.8337, 0.5465], ["Ga", 0.9999, 0.3329, 0.5458], ["N", 0.0, 0.5, 0.5323], ["N", 0.1667, 0.8333, 0.5323], ["N", 0.0, 0.0, 0.5323], ["N", 0.1667, 0.3333, 0.5323], ["N", 0.3333, 0.6667, 0.5323], ["N", 0.3333, 0.1667, 0.5323], ["N", 0.5, 0.5, 0.5323], ["N", 0.6667, 0.8333, 0.5323], ["N", 0.5, 0.0, 0.5323], ["N", 0.6667, 0.3333, 0.5323], ["N", 0.8333, 0.6667, 0.5323], ["N", 0.8333, 0.1667, 0.5323], ["Ga", 0.0, 0.5, 0.4903], ["Ga", 0.1667, 0.8333, 0.4903], ["Ga", 0.0, 0.0, 0.4903], ["Ga", 0.1667, 0.3333, 0.4903], ["Ga", 0.3333, 0.6667, 0.4903], ["Ga", 0.3333, 0.1667, 0.4903], ["Ga", 0.5, 0.5, 0.4903], ["Ga", 0.6667, 0.8333, 0.4903], ["Ga", 0.5, 0.0, 0.4903], ["Ga", 0.6667, 0.3333, 0.4903], ["Ga", 0.8333, 0.6667, 0.4903], ["Ga", 0.8333, 0.1667, 0.4903], ["N", 0.1667, 0.6667, 0.4766], ["N", 0.3333, 1.0, 0.4766], ["N", 0.1667, 0.1667, 0.4766], ["N", 0.3333, 0.5, 0.4766], ["N", 0.5, 0.8333, 0.4766], ["N", 0.5, 0.3333, 0.4766], ["N", 0.6667, 0.6667, 0.4766], ["N", 0.8333, 1.0, 0.4766], ["N", 0.6667, 0.1667, 0.4766], ["N", 0.8333, 0.5, 0.4766], ["N", 0.0, 0.8333, 0.4766], ["N", 1.0, 0.3333, 0.4766], ["Ga", 0.1667, 0.6667, 0.4346], ["Ga", 0.3333, 1.0, 0.4346], ["Ga", 0.1667, 0.1667, 0.4346], ["Ga", 0.3333, 0.5, 0.4346], ["Ga", 0.5, 0.8333, 0.4346], ["Ga", 0.5, 0.3333, 0.4346], ["Ga", 0.6667, 0.6667, 0.4346], ["Ga", 0.8333, 1.0, 0.4346], ["Ga", 0.6667, 0.1667, 0.4346], ["Ga", 0.8333, 0.5, 0.4346], ["Ga", 0.0, 0.8333, 0.4346], ["Ga", 1.0, 0.3333, 0.4346], ["N", 0.0, 0.5, 0.4209], ["N", 0.1667, 0.8333, 0.4209], ["N", 0.0, 0.0, 0.4209], ["N", 0.1667, 0.3333, 0.4209], ["N", 0.3333, 0.6667, 0.4209], ["N", 0.3333, 0.1667, 0.4209], ["N", 0.5, 0.5, 0.4209], ["N", 0.6667, 0.8333, 0.4209], ["N", 0.5, 0.0, 0.4209], ["N", 0.6667, 0.3333, 0.4209], ["N", 0.8333, 0.6667, 0.4209], ["N", 0.8333, 0.1667, 0.4209], ["Ga", 0.0, 0.5, 0.3789], ["Ga", 0.1667, 0.8333, 0.3789], ["Ga", 0.0, 0.0, 0.3789], ["Ga", 0.1667, 0.3333, 0.3789], ["Ga", 0.3333, 0.6667, 0.3789], ["Ga", 0.3333, 0.1667, 0.3789], ["Ga", 0.5, 0.5, 0.3789], ["Ga", 0.6667, 0.8333, 0.3789], ["Ga", 0.5, 0.0, 0.3789], ["Ga", 0.6667, 0.3333, 0.3789], ["Ga", 0.8333, 0.6667, 0.3789], ["Ga", 0.8333, 0.1667, 0.3789], ["N", 0.1667, 0.6667, 0.3652], ["N", 0.3333, 1.0, 0.3652], ["N", 0.1667, 0.1667, 0.3652], ["N", 0.3333, 0.5, 0.3652], ["N", 0.5, 0.8333, 0.3652], ["N", 0.5, 0.3333, 0.3652], ["N", 0.6667, 0.6667, 0.3652], ["N", 0.8333, 1.0, 0.3652], ["N", 0.6667, 0.1667, 0.3652], ["N", 0.8333, 0.5, 0.3652], ["N", 0.0, 0.8333, 0.3652], ["N", 1.0, 0.3333, 0.3652], ["H", 0.3333, 1.0, 0.3433], ["H", 0.1667, 0.1667, 0.3433], ["H", 0.3333, 0.5, 0.3433], ["H", 0.5, 0.8333, 0.3433], ["H", 0.6667, 0.6667, 0.3433], ["H", 0.6667, 0.1667, 0.3433], ["H", 0.8333, 0.5, 0.3433], ["H", 0.0, 0.8333, 0.3433], ["H", 1.0, 0.3333, 0.3433], ["Ga", 0.995, 0.4964, 0.9986], ["Ga", 0.162, 0.8321, 0.001], ["Ga", 0.9937, 0.9963, 0.9991], ["Ga", 0.1615, 0.3292, 0.9993], ["Ga", 0.3316, 0.6673, 0.0004], ["Ga", 0.3296, 0.1636, 0.9984], ["Ga", 0.4993, 0.4999, 0.0066], ["Ga", 0.6656, 0.8362, 0.0004], ["Ga", 0.4937, 0.9985, 0.0003], ["Ga", 0.6662, 0.3322, 0.9996], ["Ga", 0.835, 0.6647, 0.0021], ["Ga", 0.8316, 0.169, 0.9972], ["N", 0.1632, 0.6636, 0.013], ["N", 0.3295, 0.9993, 0.0144], ["N", 0.1637, 0.1647, 0.0126], ["N", 0.3309, 0.4992, 0.0135], ["N", 0.4959, 0.8318, 0.0143], ["N", 0.4978, 0.3316, 0.0132], ["N", 0.6662, 0.6681, 0.0138], ["N", 0.8308, 0.003, 0.0131], ["N", 0.6626, 0.1635, 0.013], ["N", 0.832, 0.496, 0.0145], ["N", 0.9987, 0.835, 0.0153], ["N", 0.998, 0.3325, 0.0136], ["Ga", 0.1654, 0.6659, 0.0552], ["Ga", 0.3329, 0.9998, 0.0557], ["Ga", 0.166, 0.1659, 0.0548], ["Ga", 0.3311, 0.4997, 0.0562], ["Ga", 0.4994, 0.8336, 0.0558], ["Ga", 0.4998, 0.331, 0.056], ["Ga", 0.6684, 0.6687, 0.0564], ["Ga", 0.8338, 0.0018, 0.055], ["Ga", 0.6668, 0.1658, 0.055], ["Ga", 0.8339, 0.4991, 0.0558], ["Ga", 0.0007, 0.8347, 0.0562], ["Ga", 0.999, 0.3329, 0.0551], ["N", 0.0, 0.5, 0.0694], ["N", 0.1667, 0.8333, 0.0694], ["N", 0.0, 0.0, 0.0694], ["N", 0.1667, 0.3333, 0.0694], ["N", 0.3333, 0.6667, 0.0694], ["N", 0.3333, 0.1667, 0.0694], ["N", 0.5, 0.5, 0.0694], ["N", 0.6667, 0.8333, 0.0694], ["N", 0.5, 0.0, 0.0694], ["N", 0.6667, 0.3333, 0.0694], ["N", 0.8333, 0.6667, 0.0694], ["N", 0.8333, 0.1667, 0.0694], ["Ga", 0.0, 0.5, 0.1114], ["Ga", 0.1667, 0.8333, 0.1114], ["Ga", 0.0, 0.0, 0.1114], ["Ga", 0.1667, 0.3333, 0.1114], ["Ga", 0.3333, 0.6667, 0.1114], ["Ga", 0.3333, 0.1667, 0.1114], ["Ga", 0.5, 0.5, 0.1114], ["Ga", 0.6667, 0.8333, 0.1114], ["Ga", 0.5, 0.0, 0.1114], ["Ga", 0.6667, 0.3333, 0.1114], ["Ga", 0.8333, 0.6667, 0.1114], ["Ga", 0.8333, 0.1667, 0.1114], ["N", 0.1667, 0.6667, 0.1251], ["N", 0.3333, 1.0, 0.1251], ["N", 0.1667, 0.1667, 0.1251], ["N", 0.3333, 0.5, 0.1251], ["N", 0.5, 0.8333, 0.1251], ["N", 0.5, 0.3333, 0.1251], ["N", 0.6667, 0.6667, 0.1251], ["N", 0.8333, 1.0, 0.1251], ["N", 0.6667, 0.1667, 0.1251], ["N", 0.8333, 0.5, 0.1251], ["N", 0.0, 0.8333, 0.1251], ["N", 1.0, 0.3333, 0.1251], ["Ga", 0.1667, 0.6667, 0.1671], ["Ga", 0.3333, 1.0, 0.1671], ["Ga", 0.1667, 0.1667, 0.1671], ["Ga", 0.3333, 0.5, 0.1671], ["Ga", 0.5, 0.8333, 0.1671], ["Ga", 0.5, 0.3333, 0.1671], ["Ga", 0.6667, 0.6667, 0.1671], ["Ga", 0.8333, 1.0, 0.1671], ["Ga", 0.6667, 0.1667, 0.1671], ["Ga", 0.8333, 0.5, 0.1671], ["Ga", 0.0, 0.8333, 0.1671], ["Ga", 1.0, 0.3333, 0.1671], ["N", 0.0, 0.5, 0.1808], ["N", 0.1667, 0.8333, 0.1808], ["N", 0.0, 0.0, 0.1808], ["N", 0.1667, 0.3333, 0.1808], ["N", 0.3333, 0.6667, 0.1808], ["N", 0.3333, 0.1667, 0.1808], ["N", 0.5, 0.5, 0.1808], ["N", 0.6667, 0.8333, 0.1808], ["N", 0.5, 0.0, 0.1808], ["N", 0.6667, 0.3333, 0.1808], ["N", 0.8333, 0.6667, 0.1808], ["N", 0.8333, 0.1667, 0.1808], ["Ga", 0.0, 0.5, 0.2228], ["Ga", 0.1667, 0.8333, 0.2228], ["Ga", 0.0, 0.0, 0.2228], ["Ga", 0.1667, 0.3333, 0.2228], ["Ga", 0.3333, 0.6667, 0.2228], ["Ga", 0.3333, 0.1667, 0.2228], ["Ga", 0.5, 0.5, 0.2228], ["Ga", 0.6667, 0.8333, 0.2228], ["Ga", 0.5, 0.0, 0.2228], ["Ga", 0.6667, 0.3333, 0.2228], ["Ga", 0.8333, 0.6667, 0.2228], ["Ga", 0.8333, 0.1667, 0.2228], ["N", 0.1667, 0.6667, 0.2365], ["N", 0.3333, 1.0, 0.2365], ["N", 0.1667, 0.1667, 0.2365], ["N", 0.3333, 0.5, 0.2365], ["N", 0.5, 0.8333, 0.2365], ["N", 0.5, 0.3333, 0.2365], ["N", 0.6667, 0.6667, 0.2365], ["N", 0.8333, 1.0, 0.2365], ["N", 0.6667, 0.1667, 0.2365], ["N", 0.8333, 0.5, 0.2365], ["N", 0.0, 0.8333, 0.2365], ["N", 1.0, 0.3333, 0.2365], ["H", 0.3333, 1.0, 0.2584], ["H", 0.1667, 0.1667, 0.2584], ["H", 0.3333, 0.5, 0.2584], ["H", 0.5, 0.8333, 0.2584], ["H", 0.6667, 0.6667, 0.2584], ["H", 0.6667, 0.1667, 0.2584], ["H", 0.8333, 0.5, 0.2584], ["H", 0.0, 0.8333, 0.2584], ["H", 1.0, 0.3333, 0.2584], ["O", 0.8493, 0.2879, 0.6867], ["O", 0.2652, 0.1918, 0.7799], ["O", 0.4317, 0.7298, 0.6798], ["Ti", 0.3525, 0.8344, 0.6605], ["O", 0.876, 0.7452, 0.9109], ["O", 0.8675, 0.3726, 0.7967], ["Ti", 0.2969, 0.5326, 0.6633], ["Ti", 0.9731, 0.8214, 0.9436], ["O", 0.0713, 0.9552, 0.7492], ["Ti", 0.9884, 0.7835, 0.7314], ["O", 0.6746, 0.657, 0.6869], ["O", 0.1708, 0.3487, 0.9602], ["Ti", 0.4933, 0.8333, 0.9446], ["Ti", 0.3869, 0.3718, 0.7606], ["O", 0.1319, 0.9663, 0.9188], ["O", 0.8512, 0.6567, 0.6416], ["O", 0.356, 0.9746, 0.906], ["Ti", 0.8068, 0.3296, 0.9389], ["Ti", 0.8983, 0.9908, 0.6737], ["Ti", 0.1187, 0.5776, 0.722], ["O", 0.3124, 0.1335, 0.6404], ["O", 0.9961, 0.4071, 0.7378], ["O", 0.4146, 0.1787, 0.8277], ["Ba", 0.7396, 0.3707, 0.7479], ["O", 0.861, 0.5593, 0.852], ["Ti", 0.9462, 0.4676, 0.8269], ["O", 0.0008, 0.4825, 0.9583], ["O", 0.6354, 0.8344, 0.9619], ["O", 0.0282, 0.9975, 0.6432], ["O", 0.7123, 0.2072, 0.9084], ["O", 0.8276, 0.6651, 0.7474], ["Ti", 0.7265, 0.3395, 0.8775], ["O", 0.4909, 0.962, 0.6407], ["Ti", 0.2057, 0.3772, 0.8189], ["O", 0.5165, 0.3303, 0.7761], ["O", 0.6832, 0.3398, 0.9609], ["O", 0.7239, 0.9215, 0.6923], ["O", 0.5137, 0.8344, 0.745], ["O", 0.3962, 0.2813, 0.7248], ["O", 0.4132, 0.0676, 0.7487], ["O", 0.4876, 0.593, 0.6392], ["O", 0.1182, 0.7229, 0.8939], ["O", 0.5495, 0.9188, 0.8497], ["O", 0.8078, 0.0519, 0.8778], ["Ti", 0.4717, 0.0258, 0.8368], ["Ti", 0.6438, 0.0242, 0.884], ["Ti", 0.0775, 0.0571, 0.7808], ["O", 0.5721, 0.7409, 0.7927], ["O", 0.7427, 0.4654, 0.6914], ["O", 0.3335, 0.3949, 0.8471], ["Ti", 0.6981, 0.3024, 0.675], ["O", 0.3172, 0.7279, 0.7936], ["Ba", 0.3152, 0.6776, 0.8667], ["O", 0.759, 0.6567, 0.8063], ["O", 0.3324, 0.6617, 0.9589], ["O", 0.1231, 0.4795, 0.8314], ["O", 0.1646, 0.4619, 0.908], ["O", 0.9825, 0.1406, 0.7661], ["O", 0.9663, 0.9694, 0.9603], ["O", 0.1913, 0.8445, 0.6406], ["Ti", 0.9376, 0.6552, 0.8873], ["Ti", 0.2451, 0.2701, 0.7041], ["O", 0.2721, 0.6106, 0.7378], ["O", 0.954, 0.4449, 0.6383], ["Ti", 0.2903, 0.9938, 0.9397], ["O", 0.3478, 0.4252, 0.6839], ["O", 0.3411, 0.153, 0.9598], ["O", 0.1908, 0.3186, 0.736], ["O", 0.6411, 0.2961, 0.6395], ["Ba", 0.804, 0.0984, 0.8138], ["O", 0.0796, 0.2013, 0.817], ["Ti", 0.1875, 0.993, 0.6601], ["O", 0.8389, 0.201, 0.9585], ["Ti", 0.3992, 0.276, 0.8569], ["O", 0.5604, 0.1823, 0.6993], ["O", 0.9382, 0.8641, 0.6917], ["O", 0.3126, 0.4626, 0.7859], ["O", 0.7712, 0.87, 0.7545], ["O", 0.001, 0.6714, 0.7011], ["O", 0.7816, 0.1268, 0.7378], ["Ti", 0.1998, 0.9345, 0.8799], ["O", 0.2184, 0.0907, 0.6949], ["O", 0.9757, 0.9148, 0.8071], ["O", 0.5898, 0.1469, 0.8636], ["O", 0.2819, 0.6663, 0.6372], ["O", 0.011, 0.1616, 0.6958], ["Ti", 0.4119, 0.1358, 0.786], ["O", 0.8579, 0.67, 0.9644], ["Ti", 0.979, 0.2315, 0.7336], ["Ti", 0.6004, 0.7372, 0.6669], ["O", 0.2925, 0.9022, 0.8506], ["O", 0.2539, 0.1267, 0.8755], ["O", 0.4546, 0.9628, 0.9611], ["O", 0.0345, 0.676, 0.8101], ["O", 0.0098, 0.8299, 0.8615], ["Ti", 0.4183, 0.6754, 0.7694], ["O", 0.7325, 0.8588, 0.641], ["O", 0.3098, 0.9306, 0.6886], ["O", 0.1104, 0.7223, 0.7493], ["O", 0.1721, 0.3776, 0.6402], ["O", 0.2476, 0.953, 0.7936], ["Ti", 0.3858, 0.0976, 0.713], ["O", 0.1509, 0.8378, 0.9616], ["O", 0.5721, 0.3662, 0.8738], ["O", 0.5249, 0.5644, 0.7536], ["O", 0.8945, 0.1612, 0.6409], ["O", 0.5333, 0.8593, 0.9077], ["O", 0.1403, 0.5007, 0.6854], ["Ba", 0.0415, 0.1503, 0.9102], ["Ti", 0.1671, 0.4957, 0.9436], ["Ti", 0.9868, 0.3352, 0.66], ["O", 0.8485, 0.323, 0.853], ["Ti", 0.6908, 0.6949, 0.7733], ["O", 0.8464, 0.4679, 0.9064], ["Ti", 0.1877, 0.7762, 0.7858], ["Ti", 0.8375, 0.6495, 0.679], ["O", 0.539, 0.0783, 0.8001], ["Ti", 0.9273, 0.7506, 0.8251], ["Ti", 0.6868, 0.9362, 0.7319]]}, "definitions": "The barrier for holes is the channel's valence edge less the insulator's, and that for electrons is the insulator's conduction edge less the channel's. By our own rule, the glass's valence edge passes over one filled level for every 20 anions, which in oxides usually puts it 0.2 to 0.7 eV under the highest, and with nitrogen can put it further. Its conduction edge passes over up to as many empty levels that are spread over fewer than ten atoms.", "run_times": ["r²SCAN and HSE06 on the channel's crystal (4 atoms): 11 s on 16 vCPUs (Intel Xeon).", "melt, quench and vibrations of the glass with PET-MAD, 6 runs (104 atoms): 727 to 1,885 s each on 4 vCPUs (AMD EPYC, Intel Xeon).", "r²SCAN relaxation of the glass in the DFT code, 6 runs (104 atoms): 134 to 564 s each on 16 vCPUs (AMD EPYC, Intel Xeon).", "levels of the glass in the DFT code, once with HSE06 and twice with dielectric-dependent PBE0, 6 runs (104 atoms): 383 to 716 s each on 16 vCPUs (AMD EPYC, Intel Xeon).", "melt and quench of the insulator on the channel with PET-MAD, 10 runs (287 atoms): 811 to 1,988 s each on 16 vCPUs (AMD EPYC, Intel Xeon).", "r²SCAN relaxation of the stack in the DFT code, 10 runs (377 atoms): 428 to 2,160 s each on 16 vCPUs (AMD EPYC, Intel Xeon)."]}